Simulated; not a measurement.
{"formula": "Li2AuGe", "space_group": "F-43m", "property": "Bader charges", "method": {"name": "r²SCAN, with Bader's analysis of the density", "program": "our DFT code", "known_error": "In our tests on over 100 crystals, our DFT code's and VASP's mean charges of an element differed by 0.01 e in the median, and by about 0.3 e at most, in perchlorates, where our DFT code's match a calculation with all the electrons."}, "notes": ["A Bader charge is not an oxidation state: in a salt it's usually smaller, and in an alloy it also counts how the atoms share the space.", "Our own script averages the atoms' charges, and gives any maximum of the density on a bond between two like atoms of a non-metal or metalloid to those atoms.", "Electrons between the atoms, as in an electride, count as an atom's unless the density has a maximum there.", "The values leave out spin–orbit coupling."], "structure": {"cell": {"a": 6.176}, "sites": [["Li", "4a", 0, 0, 0], ["Li", "4c", 0.25, 0.25, 0.25], ["Au", "4b", 0.5, 0.5, 0.5], ["Ge", "4d", 0.75, 0.75, 0.75]], "relaxed_in": "r²SCAN", "starting_structure": "a measured one from the Crystallography Open Database"}, "values": {"mean_charges_e": {"Li": 0.86, "Au": -1.32, "Ge": -0.41}, "mean_basin_volumes_Å3": {"Li": 3.5, "Au": 29.3, "Ge": 22.7}}, "ground_state": {"method": "r²SCAN", "program": "our DFT code", "energy_above_hull_meV_per_atom": 0, "magnetic_order": "none"}, "run_times": {"this_property": ["Our DFT code, r²SCAN single point with Bader charges (4 atoms, 15×15×15 k-mesh): 8 s on 4 vCPUs (AMD EPYC)."]}}